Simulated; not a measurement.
{"formula": "Y3BiO6", "space_group": "R-3", "property": "band gap under pressure", "method": {"name": "r²SCAN, from cells of slightly less and more volume with the shape and atoms relaxed, at 0 K", "program": "dft", "known_error": "In our tests of r²SCAN on nine mostly stiff crystals without moments, the gap's dE/d ln V was on average 1.0 eV from the measured one and its dE/dP 7 meV per GPa, though a soft crystal's error per GPa can be many times that."}, "notes": ["The slopes leave out spin–orbit coupling, which can change them.", "The remaining notes are on the crystal's structure and ground state.", "With spin–orbit coupling a gap in r²SCAN is usually too narrow, so it needn't be nearer the real one than the gap without."], "caution": "Some of these results are doubtful; see the notes after them.", "structure": {"cell": {"a": 9.685, "c": 11.482}, "sites": [["Y", "18f", 0.0384, 0.2647, 0.2102], ["Bi", "3a", 0, 0, 0], ["Bi", "3b", 0, 0, 0.5], ["O", "18f", 0.023, 0.2253, 0.4017], ["O", "18f", 0.028, 0.1892, 0.8623]], "relaxed_in": "r²SCAN", "starting_structure": "a calculated one from the Alexandria database"}, "values": {"gap_slope_with_pressure_meV_per_GPa": 0.0, "gap_slope_with_log_volume_eV": 0.0, "least_direct_gap_slope_with_log_volume_eV": -0.1, "hydrostatic_bulk_modulus_GPa": 141}, "ground_state": {"method": "r²SCAN", "program": "dft", "energy_above_hull_meV_per_atom": 90, "band_gap_eV": 3.15, "band_gap_with_spin_orbit_eV": 2.73, "magnetic_order": "none"}, "notes_on_the_results": {"notes": ["With 2% less and more volume (steps of 0.02 in ln V), and the shape and atoms relaxed, the pressure changes by +2.93 and −2.70 GPa, which is a bulk modulus of 141 GPa. Each 1% of volume changes a by 0.34% and c by 0.32%.", "The r²SCAN gap changes by −1 meV when squeezed and by −1 meV when stretched, so dE/d ln V is 0.00 eV and dE/dP is 0.0 meV per GPa. The two sides differ, so that slope is rough.", "The least direct gap changes by +1 meV when squeezed and by −3 meV when stretched, so its dE/d ln V is −0.10 eV and its dE/dP is 0.7 meV per GPa. The two sides differ, so that slope is rough.", "A slope of under 1 eV in the volume is within the method's error, so even its sign is unsure.", "The remaining notes are on the crystal's structure and ground state.", "Without spin–orbit coupling, a wide gap in r²SCAN of an oxide of Bi is typically within about 10% of the measured edge of absorption."]}, "run_times": {"this_property": ["r²SCAN relaxation in a fixed cell, 5 runs (20 atoms, 128 k-points): from 8 s (1 step) to 14 s (4 steps) on 16 vCPUs (AMD EPYC), summing to 51 s.", "r²SCAN single point with band energies (20 atoms, 32 k-points, bands at 29 k-points): 16 s on 4 vCPUs (AMD EPYC).", "r²SCAN single point with band energies, 2 runs (20 atoms, 32 k-points, bands at 29 k-points): 5 to 7 s each on 16 vCPUs (AMD EPYC).", "Together these used 18 vCPU-minutes."]}}